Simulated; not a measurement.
{"formula": "Ti2MoRu", "space_group": "P4/mmm", "property": "optical response and colour of a metal", "method": {"name": "r²SCAN", "program": "dft", "known_error": "In our tests on 21 metals, its reflectance near 633 nm missed the measured one by 4 percentage points in the median, but by 19 to 28 in copper, TiN and AuAl₂, and in an earlier test by 38 in VN."}, "notes": ["The spectrum is that of independent particles, without local fields or spin–orbit coupling. The free electrons' damping isn't calculated, but taken as 0.1 eV. The transitions between bands are smeared by 0.1 eV, and their lifetimes, which would smooth peaks and dips, are left out.", "A reflectance is a flat surface's at normal incidence, and the colour is that of its mirror reflection in daylight. They and ε are means over polarisations. The film is free-standing and has that mean ε, and the sunlight is AM1.5G. The sphere is far smaller than the wavelength, and a value for a range is a mean over photon energy.", "The lowest plasmon is taken as the first energy at which ε₁ rises through zero with an ε₂ under 2, or under 5 if that zero is sharp. The strongest peak of energy loss can lie far higher. Over 8 eV ε₁ often grazes zero, so the plasmon can be many eV wide, and another zero could have counted. Its energy hasn't been tested against measurement."], "values": {"unscreened_plasma_energy_of_free_electrons_eV": 6.6, "least_unscreened_plasma_energy_over_polarisations_eV": 6.12, "polarisation_of_plasmon_and_onset": "across c", "lowest_plasmon_eV": 10.92, "interband_onset_eV": null, "reflectance_percent": {"450 nm": 54, "550 nm": 57, "633 nm": 57, "650 nm": 57}, "permittivity_at_633_nm": {"ε1": 3.4, "ε2": 26}, "interband_ε2": {"0.5 eV": 86, "0.75 eV": 47, "1 eV": 21, "1.25 eV": 18, "1.5 eV": 22, "2 eV": 26, "3 eV": 22, "5 eV": 14}, "colour_CIELAB": {"L*": 80, "a*": -1, "b*": 2, "C*": 2}, "sunlight_absorbed_by_an_opaque_piece_percent": 37, "daylight_through_a_10_nm_film_percent": 16, "width_of_hyperbolic_range_eV": 0.0, "absorption_of_a_small_sphere_in_water_um2_per_um3": {"400 to 700 nm": 10, "700 to 1350 nm": 5.1}, "mean_interband_ε2_from_800_to_2500_nm": 34}, "structure": {"cell": {"a": 3.09, "c": 6.301}, "sites": [["Ti", "2g", 0, 0, 0.2569], ["Mo", "1c", 0.5, 0.5, 0], ["Ru", "1d", 0.5, 0.5, 0.5]], "relaxed_in": "r²SCAN", "starting_structure": "a calculated one from the Alexandria database"}, "ground_state": {"method": "r²SCAN", "program": "dft", "energy_above_hull_meV_per_atom": 61, "magnetic_order": "none"}, "notes_on_the_results": {"notes": ["The free electrons' plasma energy is 6.60 eV (6.8 across c and 6.1 along c). The plasmon is given for light polarised across c, where the crystal conducts best. That polarisation's ε₁ first rises through zero at 1.97 eV, but with an ε₂ of 26 that is too damped to count as a plasmon. The lowest zero that is sharp, or has little loss, is the plasmon at 10.92 eV.", "Up to 8 eV, the mean ε₂ of the transitions between bands has local peaks of 26 at 2.2 eV and 28 at 3.7 eV. For light polarised across c, the ε₂ of the transitions between bands is already over 1 at 0.3 eV, the lowest energy that is looked at, so no onset is given. A clear window, in which it stays under 1 just above the plasmon, is looked for only where the plasmon lies under 5 eV.", "At 633 nm, depending on the polarisation, it reflects 58% across c and 54% along c, a contrast of 3 points by the unrounded values.", "The absorption of a small sphere of it in water has no strong, clear peak between 0.5 and 5 eV, but rises to 30 μm² per μm³ by 5 eV. The sphere's plasmon needs ε₁ near −3.5 and a small ε₂.", "From 1.33 eV to 1.97 eV, ε₁ is negative for one polarisation and positive for another, and that is the widest of several such stretches. But to count as hyperbolic it has to be larger in size than ε₂ in both, and no such range is 0.05 eV wide. Within that stretch it comes nearest at 1.39 eV, where ε is −5.1 + 24i across c and 3.7 + 17i along c."]}, "run_times": {"this_property": ["r²SCAN single point with independent-particle optics (4 atoms, 968 k-points, 484-point k-mesh for the optics, 68 bands, k·p interpolation between the k-points): 39 s on 4 vCPUs (AMD EPYC)."]}}